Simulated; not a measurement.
{"step": "SiH2OCH3* → CH3O* + SiH2*", "face": "ZrSi₂(021)", "about": "Part of a network of reactions for the thermal atomic layer deposition of ZrSi2 on itself. The slab was cut from the crystal at rev-vdW-DF2's lattice (a = 3.698, b = 14.789, c = 3.674 Å), and is 8.9 Å thick, with its lowest 56% of atoms held and Si outermost. In rev-vdW-DF2 it had the lowest surface energy, by only 2.8%, of 36 endings of 9 low-index faces that aren't polar, each in its smallest cell, at chemical potentials midway between those of the film's equilibria with its two neighbouring solids. In rev-vdW-DF2's tests of this slab with Cl, CO and an adatom, a finer k-mesh than the energies' moved an energy of adsorption by up to 0.02 eV (1.3%), a wider cell (where the site was the same) by 0.03 eV (2.3%), and more held layers by 0.10 eV (7.1%), where the percentages are of those energies' mean size. By rev-vdW-DF2's static energies this ending would take up more Si even at the film's Si-poor limit, so a lone fragment here binds to a face that would probably be partly covered.", "method": "Plane-wave PAW DFT in our DFT code. rev-vdW-DF2 made the structures and vibrations, from starts that learned potentials proposed, and r²SCAN+rVV10, optB88-vdW and RPBE are single points on those structures. optB88-vdW is close kin to rev-vdW-DF2, so their agreement shows little, and RPBE has no dispersion, so it binds large fragments too weakly. A star marks what is adsorbed. Each fragment is alone in its cell on a clean face, where a film that grows is crowded and rough. Energies are electronic, with no zero-point energy unless they say so. The slab is Zr18Si36, with its lowest 30 atoms held, in a cell of 0.92 nm² by 25 Å, with a dipole correction. Its k-mesh is 2×2 shifted for structures and 3×3 for energies, which are extrapolated from a Gaussian smearing of 0.2 eV. Each energy had a search for lower electronic states. rev-vdW-DF2's also tested for a magnet, and the other methods have spin only where it found one. Wavenumbers are with the slab held still, so by the reduced mass the stretch of a bond to one of its atoms is too low, by up to about half where that atom is much the lighter. Reactants and products are each at their lowest found, and apart, from runs that aren't among those timed here. Atoms count as bonded within 1.22 times the sum of their covalent radii plus 0.1 Å, and hollows of different stacking aren't told apart.", "search": "The learned potential PET-MAD began 18 scans and 40 guesses with the bonds half made, and refined the lowest, which it also tried at 24 other places. Another learned potential climbed from 32 copies of the lowest tops. DFT tried 4 of the lowest paths, and a lower one may exist. Moves between sites and conformers are taken to be faster than the step. One calculator jumped between all these structures, which is the likely cause of any warning on its trajectory's energy.", "known_errors": ["Against 15 barriers of small molecules on Ru, Rh, Ir and NiAl, derived from measurements (three are those of functionals that match molecular beams, one of them RPBE), the mean absolute error was 0.41 eV (46% of the mean size) in rev-vdW-DF2, 0.50 (55%) in r²SCAN+rVV10, 0.35 (39%) in optB88-vdW and 0.16 (18%) in RPBE. On average rev-vdW-DF2 put the 7 from the gas 0.56 eV (77%) too low, the 5 splittings on the surface 0.29 eV (31%) too low and the 3 recombinations 0.28 eV (22%) too high. In rev-vdW-DF2, 29 differences between them of over 0.2 eV (0.87 on average) were 58% off, and 86% had the right sign. So rev-vdW-DF2 missed our pass mark (0.2 eV and 25%, with differences under 50% off and 85% right in sign). RPBE met it. Trends between faces are barely tested. No measured case had a halogen, a precursor or a large ligand, or was on Mo or a silicide.", "A random 162 steps were searched again on PET-MAD alone, about three times as hard and from another seed. In rev-vdW-DF2 its top was over 0.1 eV lower (about 14% of a typical barrier) in 24, and that much higher in 11. Only 10 of the lower ones were converged saddles that lead to the products, and those were at most 0.5 eV lower.", "As a test of the program alone, VASP made r²SCAN+rVV10 single points on the same structures for 1099 steps of smaller fragments without spin. Its barriers differed from our DFT code's by a mean 0.004 eV (0.6% of their mean size), and by at most 0.03."], "outcome": "The top is a saddle that was converged on DFT's forces, with a negative curvature along its mode. DFT relaxations from its two sides gave the structures before and after it. Those could stop at 0.05 eV/Å, so either may be a shelf and no true minimum.", "top_above_the_reactants_eV": {"rev-vdW-DF2": 0.69, "r²SCAN+rVV10": 0.86, "optB88-vdW": 0.81, "RPBE": 0.78, "range": "0.17 eV, 22% of their mean size (0.17 eV without RPBE)"}, "reaction_energy_eV": {"rev-vdW-DF2": -0.43, "r²SCAN+rVV10": -0.5, "optB88-vdW": -0.32, "RPBE": -0.37, "range": "0.18 eV, 44% of their mean size (0.18 eV without RPBE)", "signs": "agree"}, "rates": {"about": "By transition-state theory, at kT/h over the highest in free energy of the top and the two sides, with no tunnelling, diffusion or count of equivalent paths. Where two fragments meet, a constant is per site, and is to be multiplied by both coverages. The adsorbate's atoms vibrate harmonically on a rigid slab, with imaginary modes and those under 50 cm⁻¹ raised to that, which understates the entropy of what is loosely bound.", "°C": [200, 300, 400], "forward": {"rev-vdW-DF2_zero_point_change_to_the_top_eV": -0.04, "rev-vdW-DF2_prefactor_over_the_top_at_300_°C_per_s": "2.9e+12", "log10_rate_constant_per_s": {"rev-vdW-DF2": [5.5, 6.7, 7.6], "r²SCAN+rVV10": [3.7, 5.3, 6.4], "optB88-vdW": [4.3, 5.7, 6.8], "RPBE": [4.6, 6.0, 7.0], "range": [1.8, 1.4, 1.2], "range_without_RPBE": [1.8, 1.4, 1.2]}}, "backward": {"rev-vdW-DF2_zero_point_change_to_the_top_eV": 0.0, "rev-vdW-DF2_prefactor_over_the_top_at_300_°C_per_s": "4.8e+12", "log10_rate_constant_per_s": {"rev-vdW-DF2": [0.6, 2.7, 4.2], "r²SCAN+rVV10": [-1.8, 0.8, 2.5], "optB88-vdW": [0.7, 2.8, 4.2], "RPBE": [0.4, 2.6, 4.1], "range": [2.5, 2.0, 1.7], "range_without_RPBE": [2.5, 2.0, 1.7]}}}, "in_rev-vdW-DF2": {"apart": {"SiH2OCH3*": "O to 1 Zr; Si to 1 Si and 1 Zr", "CH3O*": "O to 1 Si and 1 Zr", "SiH2*": "Si to 2 Si and 2 Zr; H to 1 Zr"}, "along_the_path": {"before": {"eV_against_the_top_on_the_structures_mesh": -0.08, "parting_O5–Si6_Å": 1.88, "bonded": "O to 1 Si; Si to 1 Si and 2 Zr; H to 1 Zr"}, "top": {"eV_against_the_top_on_the_structures_mesh": 0.0, "parting_O5–Si6_Å": 2.3, "bonded": "O to 1 Si; Si to 1 Si and 2 Zr; H to 1 Zr"}, "after": {"eV_against_the_top_on_the_structures_mesh": -0.16, "parting_O5–Si6_Å": 3.29, "bonded": "O to 1 Si; Si to 1 Si and 2 Zr; H to 1 Zr"}}, "at_the_top": {"bonds_to_the_slab_Å": {"O5–Si(s)": [1.76], "Si6–Si(s)": [2.59], "Si6–Zr(s)": [2.77, 2.77], "H7–Zr(s)": [2.04]}, "own_bonds_Å": {"C1–H2": 1.1, "C1–H3": 1.1, "C1–H4": 1.1, "C1–O5": 1.44, "Si6–H7": 1.59, "Si6–H8": 1.5}, "bader_charge_e": -0.92, "bader_charges_e": {"C1": 0.46, "H2": 0.02, "H3": 0.02, "H4": 0.03, "O5": -1.34, "Si6": 1.15, "H7": -0.64, "H8": -0.61}, "work_function_eV": {"clean": 4.95, "with_it": 4.35}, "d_band_centre_of_the_bonded_atoms_when_clean_eV": 1.31, "largest_move_of_a_slab_atom_Å": 0.21, "wavenumbers_cm-1": "133i 54 117 135 158 212 236 265 428 524 620 709 982 1127 1144 1255 1408 1432 1439 1596 2110 2914 2979 3024", "structure_Å": "C1 0.00 0.00 2.25; H2 -1.08 -0.20 2.38; H3 0.54 -0.96 2.18; H4 0.38 0.57 3.11; O5 0.24 0.78 1.07; Si6 -0.88 2.78 0.88; H7 -2.00 1.65 0.85; H8 -0.87 2.94 2.37; Si(s) 0.05 0.10 -0.54; Zr(s) -2.34 1.61 -1.16; Zr(s) -0.23 4.62 -1.08; Si(s) -2.86 4.26 0.10"}}, "run_times": ["a search for a fragment's poses with the learned potential PET-MAD (62 atoms): 351 s on 16 vCPUs (AMD EPYC).", "a search for a step's saddles with the learned potential PET-MAD (62 atoms): 394 s on 16 vCPUs (AMD EPYC).", "rev-vdW-DF2 search for a saddle and its ends in our DFT code, with the learned potential PET-MAD choosing the steps, 2 runs (62 atoms): 259 to 443 s each on 16 vCPUs (AMD EPYC).", "rev-vdW-DF2 relaxation of a slab in our DFT code (54 atoms): 18 s on 16 vCPUs (AMD EPYC).", "rev-vdW-DF2 single point on a slab in our DFT code, with a search for lower electronic states, 3 runs (54 to 62 atoms): 11 to 145 s each on 16 vCPUs (AMD EPYC).", "r²SCAN+rVV10 single point on a slab in our DFT code, with a search for lower electronic states, 2 runs (54 to 62 atoms): 54 to 105 s each on 16 vCPUs (AMD EPYC, Intel Xeon).", "optB88-vdW single point on a slab in our DFT code, with a search for lower electronic states, 2 runs (54 to 62 atoms): 27 to 50 s each on 16 vCPUs (AMD EPYC, Intel Xeon).", "RPBE single point on a slab in our DFT code, with a search for lower electronic states, 2 runs (54 to 62 atoms): 16 to 90 s each on 16 vCPUs (AMD EPYC, Intel Xeon).", "searches for saddles and their ends with a learned potential, and not DFT (62 atoms): 13 s on one shared H100.", "rev-vdW-DF2 force constants of an adsorbate by finite differences in our DFT code, 2 runs (62 atoms): 148 to 321 s each on 16 vCPUs (AMD EPYC, Intel Xeon)."]}